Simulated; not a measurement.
{"fragment": "N2H4", "formula": "H4N2", "covered_by": "Cl*, 6 in the cell, or 5.6 a nm²", "face": "Rh(211)", "about": "Part of a network of reactions for the thermal atomic layer deposition of Rh on itself. The slab was cut from the crystal at rev-vdW-DF2's lattice (a = 3.811 Å), and is 8.4 Å thick, with its lowest 50% of atoms held. It has (111) terraces three atoms wide, between (100) steps. In rev-vdW-DF2's tests of this slab with Cl, CO and an adatom, a finer k-mesh than the energies' moved an energy of adsorption by up to 0.02 eV (1.3%), a wider cell (where the site was the same) by 0.006 eV (0.4%), and more held layers by 0.03 eV (1.7%), where the percentages are of those energies' mean size. The clean slab has no moment in rev-vdW-DF2, but r²SCAN+rVV10 has a magnetic state that is 2 meV an atom lower, which isn't used.", "method": "Plane-wave PAW DFT in our DFT code. rev-vdW-DF2 made the structures and vibrations, from starts that learned potentials proposed, and r²SCAN+rVV10, optB88-vdW and RPBE are single points on those structures. optB88-vdW is close kin to rev-vdW-DF2, so their agreement shows little. RPBE has no dispersion, so it binds large fragments too weakly, to the slab and to each other. A star marks what is adsorbed. Energies are electronic, with no zero-point energy unless they say so. PET-MAD ran with D3 dispersion. The slab is Rh72, with its lowest 36 atoms held, in a cell of 1.07 nm² by 25 Å, with a dipole correction. Its k-mesh is 2×2 shifted for structures and 3×3 for energies, which are extrapolated from a Gaussian smearing of 0.2 eV. Each energy had a search for lower electronic states. rev-vdW-DF2's also tested for a magnet, and the other methods have spin only where it found one. In a bond or a structure the slab's atoms are marked (s) and the layer's (l), and z is from the slab's highest atom under the layer alone. Atoms count as bonded within 1.22 times the sum of their covalent radii plus 0.1 Å, and hollows of different stacking aren't told apart. Wavenumbers are with the slab held still, so by the reduced mass the stretch of a bond to one of its atoms is too low, by up to about half where that atom is much the lighter. The layer is held still too, so the stretch of a heavy atom's bond to one of its light atoms can be several times too low. The layer's copies are spectators, and whatever the equation names is added to them. Every structure has that same count, which stay whole on the slab but are arranged anew, and its energy is taken against the layer alone, as its own search arranged it, which needn't be the lowest way. What is added can squeeze the spectators into the rest of a small cell, which can cost more than on a wide face at this coverage. Only a metal atom that is added, bare or in a complex, may bond to spectators, and not if one of its ligands is their like. Any other bond to one counts as another species, and so as another step. Whether such a layer would form, or last at a process's temperature, isn't tested here.", "the_layer_alone_in_rev-vdW-DF2": {"copies_by_their_bonds": {"Cl to 3 Rh": 3, "Cl to 2 Rh": 3}}, "known_errors": ["Against 9 binding energies of H, O and small molecules on Ru, Rh and Ir, derived from measurements, the mean absolute error was 0.33 eV (29% of the mean size) in rev-vdW-DF2, 0.49 (43%) in r²SCAN+rVV10, 0.33 (29%) in optB88-vdW and 0.29 (25%) in RPBE. In rev-vdW-DF2, all of them were too strong. RPBE's error is mostly that of NH₃ and two alkanes, which it binds too weakly or not at all. In rev-vdW-DF2, 7 differences between them of over 0.2 eV (0.61 on average) were 25% off, and 100% had the right sign. So rev-vdW-DF2 missed our pass mark (0.2 eV and 25%, with differences under 50% off and 85% right in sign). Trends between faces are barely tested. No measured case had a halogen, a precursor or a large ligand, or was on Mo or a compound.", "That check is of clean faces. Among spectators only two values were checked, water's binding among O on Ru and CO's barrier to burning among O on Rh (with 0.44 of a layer, against the measured 0.5), and the mean absolute error was 0.18 eV (20% of the mean size) in rev-vdW-DF2, 0.33 (37%) in r²SCAN+rVV10, 0.18 (21%) in optB88-vdW and 0.27 (30%) in RPBE. These are too few for a pass.", "A lower arrangement may exist. A fragment that is no step's reactant has seldom had such a start.", "Of 161 random states and tops on covered faces, a search twice as long from another seed found one lower by over 0.1 eV for 29 (18%), by 1.12 eV at most, and only a higher one for 25. It found one for 1 of the 2 that had none.", "In 14 random cases with no spin in the narrower cells, VASP's r²SCAN+rVV10 gave the saddles' heights over their two ends within 0.008 eV of this program's on average (1.0% of their mean size), and 0.04 eV at worst."], "search": "The learned potential PET-MAD relaxed 68 starts, and then 48 changes to the lowest. Another learned potential relaxed the lowest again. DFT relaxed 5 of the proposed structures.", "reaction": "N2H4(g) → N2H4*", "its_energy_eV": {"covered": {"rev-vdW-DF2": -1.85, "r²SCAN+rVV10": -2.02, "optB88-vdW": -1.92, "RPBE": -1.0, "range": "1.02 eV, 60% of their mean size (0.17 eV without RPBE)", "signs": "agree"}, "clean": {"rev-vdW-DF2": -1.78, "r²SCAN+rVV10": -1.97, "optB88-vdW": -1.76, "RPBE": -0.93}}, "rise_from_the_clean_face_eV": {"rev-vdW-DF2": -0.07, "r²SCAN+rVV10": -0.05, "optB88-vdW": -0.17, "RPBE": -0.07, "range": "0.12 eV, of values near zero (0.12 eV without RPBE)", "signs": "agree"}, "in_rev-vdW-DF2": {"bonded": "N to 1 Rh (×2)", "bonded_on_the_clean_face": "N to 1 Rh (×2)", "bonds_to_the_slab_Å": {"N1–Rh(s)": [2.13], "N4–Rh(s)": [2.13]}, "own_bonds_Å": {"N1–H2": 1.04, "N1–H3": 1.03, "N1–N4": 1.47, "N4–H5": 1.03, "N4–H6": 1.04}, "bader_charge_e": 0.37, "bader_charges_e": {"N1": -0.67, "H2": 0.43, "H3": 0.42, "N4": -0.67, "H5": 0.42, "H6": 0.43}, "work_function_eV": {"the_layer_alone": 5.68, "with_it": 5.53}, "wavenumbers_cm-1": "191 200 203 360 456 627 641 876 1140 1151 1173 1371 1499 1527 3190 3191 3280 3288", "to_the_nearest_spectators_Å": ["H2–Cl(l) 2.40", "H5–Cl(l) 2.46", "H2–Cl(l) 3.66"], "structure_Å": "N1 0.00 0.00 1.24; H2 -0.84 -0.54 1.51; H3 0.21 0.74 1.93; N4 1.13 -0.93 1.24; H5 1.82 -0.58 1.93; H6 0.77 -1.86 1.51; Rh(s) -0.08 0.84 -0.71; Rh(s) 1.98 -0.84 -0.71; Cl(l) -1.35 -2.80 2.15; Cl(l) 2.42 1.79 2.26; Cl(l) -4.47 -0.13 1.73"}, "run_times": ["a search for a fragment's layers with the learned potential PET-MAD (90 atoms): 3,252 s on 16 vCPUs (AMD EPYC).", "anneals by molecular dynamics, and relaxations with a learned potential, and not DFT (78 atoms): 102 s on one shared H100.", "relaxations with a learned potential, and not DFT, 2 runs (78 to 84 atoms): 1 s each on one shared H100.", "rev-vdW-DF2 relaxation of a slab in our DFT code, 9 runs (78 to 84 atoms): 84 to 306 s each on 16 vCPUs (AMD EPYC, Intel Xeon).", "rev-vdW-DF2 single point on a slab in our DFT code, with a search for lower electronic states, 3 runs (78 to 84 atoms): 26 to 336 s each on 16 vCPUs (AMD EPYC).", "a search for a fragment's poses with the learned potential PET-MAD (78 atoms): 161 s on 16 vCPUs (AMD EPYC).", "a search for a fragment's poses among spectators with the learned potential PET-MAD (84 atoms): 508 s on 16 vCPUs (Intel Xeon).", "r²SCAN+rVV10 single point on a slab in our DFT code, with a search for lower electronic states, 2 runs (78 to 84 atoms): 249 to 381 s each on 16 vCPUs (AMD EPYC, Intel Xeon).", "optB88-vdW single point on a slab in our DFT code, with a search for lower electronic states, 2 runs (78 to 84 atoms): 49 to 74 s each on 16 vCPUs (AMD EPYC).", "RPBE single point on a slab in our DFT code, with a search for lower electronic states, 2 runs (78 to 84 atoms): 60 to 87 s each on 16 vCPUs (AMD EPYC, Intel Xeon).", "rev-vdW-DF2 force constants of an adsorbate by finite differences in our DFT code (84 atoms): 1,231 s on 16 vCPUs (Intel Xeon)."]}